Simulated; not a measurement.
{"material": "amorphous Y₀.₈Sr₀.₂O₁.₂N₀.₁₃ on SiGe₃", "family": "amorphous insulators on silicon, germanium and other cubic channels", "design": {"channel": "SiGe3", "host": "Y", "guest": "Sr", "share": 0.2, "nitrogen": 0.1}, "what": "one cell of amorphous Y₀.₈Sr₀.₂O₁.₂N₀.₁₃", "formula": "Sr9Y36N6O54", "method": "Quenched from the melt with the learned potential PET-MAD, which also gave the vibrations, and relaxed with its cell in r²SCAN (our DFT code). The gap with vibrations is from one snapshot, so its difference from the gap at rest is noisy. A gap is at Γ. It passes over one filled level for every 20 anions, and up to as many empty ones that are spread over fewer than ten atoms. The optical permittivity is from r²SCAN in VASP.", "check_against_measurements": {"summary": "This method failed its check, against internal photoemission from one group on 12 channels and photoemission from seven groups on silicon. Between channels, a change in the insulator's conduction edge over the channel's valence edge was 0.68 eV off (root mean square), where 0.5 was allowed and predicting no change gives 0.70. A change of insulator was 0.69 eV off for electrons, against 0.64, and 0.87 for holes, against 0.92. Without silica, both were about twice as far off as predicting no change. Against internal photoemission, the conduction edges of insulators other than silica lay 0.5 eV too low on silicon, on average, and 0.5 eV too high on germanium. Barriers for holes were 0.7 eV too high on average, and Al₂O₃'s and HfO₂'s on silicon 0.9 to 2.3 eV too high. Nine of the alloy channels weren't compared, SiGe among them. The channel's gap, which the barrier for electrons subtracts, is unchecked, as are the density, the permittivity and the bonds.", "properties": {}}, "caveats": ["By our own rule, a cell is partly crystallised if its cations' strongest Bragg peak is over half a perfect crystal's. Glassy ones have 0.15 to 0.4 of it, and some lie between.", "The hybrid's gaps of these glasses can miss those of real films by about 2 eV either way. Silica's is 9.9 eV against a measured 8.9 (Afanas'ev and Stesmans, 2000)."], "quench_ps": 13.8, "partly_crystallised": false, "density_g_cm3": 4.652, "optical_permittivity_zz": 3.873, "gap_ev": {"r2scan": 2.568, "hse06": 3.302, "dielectric_dependent_pbe0": 4.082, "dielectric_dependent_pbe0_with_vibrations": 3.906}, "cations": {"Sr": {"anions_around": 5.444, "median_bond_angstrom": 2.513}, "Y": {"anions_around": 5.5, "median_bond_angstrom": 2.276}}, "largest_force_left_ev_angstrom": 0.04, "structure_from_learned_potential": {"lattice_angstrom": [[12.153, 0.0, 0.0], [0.0, 12.153, 0.0], [0.0, 0.0, 12.153]], "sites_fractional": [["O", 0.7194, 0.5859, 0.8097], ["Y", 0.1957, 0.4322, 0.7996], ["O", 0.0562, 0.0107, 0.8114], ["O", 0.0901, 0.8852, 0.3896], ["O", 0.7146, 0.8964, 0.6989], ["O", 0.6695, 0.6928, 0.0556], ["Y", 0.2374, 0.9981, 0.4275], ["Y", 0.4738, 0.2798, 0.3391], ["Y", 0.3643, 0.7845, 0.2082], ["Y", 0.0067, 0.4375, 0.5963], ["Y", 0.763, 0.0093, 0.5342], ["Sr", 0.5395, 0.5572, 0.1265], ["Y", 0.7383, 0.2944, 0.558], ["N", 0.56, 0.8146, 0.2915], ["O", 0.3374, 0.6705, 0.3613], ["O", 0.3336, 0.3733, 0.4432], ["Y", 0.8481, 0.662, 0.0894], ["N", 0.4811, 0.0255, 0.7478], ["O", 0.5045, 0.1364, 0.2182], ["Y", 0.5959, 0.2339, 0.0859], ["O", 0.8218, 0.3987, 0.4178], ["O", 0.6834, 0.1439, 0.6437], ["Y", 0.5072, 0.1382, 0.587], ["Sr", 0.1412, 0.1254, 0.9579], ["O", 0.3968, 0.122, 0.4361], ["O", 0.6432, 0.3436, 0.2426], ["O", 0.5009, 0.3973, 0.0309], ["Y", 0.686, 0.5961, 0.6331], ["O", 0.8237, 0.8448, 0.179], ["Y", 0.9412, 0.7348, 0.5408], ["Y", 0.343, 0.7084, 0.7106], ["Y", 0.9552, 0.1743, 0.7588], ["O", 0.9136, 0.0444, 0.6225], ["Y", 0.8954, 0.9196, 0.7576], ["O", 0.3426, 0.9465, 0.283], ["O", 0.0186, 0.7223, 0.09], ["N", 0.8232, 0.5966, 0.2621], ["O", 0.1385, 0.329, 0.6618], ["Y", 0.1864, 0.737, 0.4272], ["Y", 0.9025, 0.5986, 0.8198], ["Y", 0.3977, 0.9096, 0.8979], ["N", 0.2525, 0.8299, 0.8219], ["Y", 0.6924, 0.4935, 0.3454], ["Y", 0.5047, 0.9958, 0.3397], ["O", 0.1621, 0.4845, 0.9871], ["Y", 0.2475, 0.2496, 0.5498], ["O", 0.9029, 0.5198, 0.9876], ["Sr", 0.848, 0.0203, 0.0419], ["O", 0.0207, 0.8189, 0.669], ["O", 0.0466, 0.5208, 0.7513], ["Sr", 0.0002, 0.1542, 0.4797], ["O", 0.8271, 0.8486, 0.4611], ["O", 0.3407, 0.579, 0.1378], ["Y", 0.9686, 0.4928, 0.3327], ["O", 0.9595, 0.341, 0.2138], ["O", 0.8874, 0.7726, 0.8778], ["O", 0.8664, 0.5994, 0.6271], ["N", 0.284, 0.8281, 0.5559], ["O", 0.8046, 0.1519, 0.4211], ["O", 0.4482, 0.8345, 0.0612], ["Y", 0.41, 0.1842, 0.842], ["O", 0.325, 0.5307, 0.7263], ["O", 0.5699, 0.2842, 0.4849], ["O", 0.5059, 0.521, 0.3371], ["O", 0.1777, 0.0823, 0.5763], ["O", 0.1874, 0.7637, 0.2216], ["Y", 0.0128, 0.3777, 0.031], ["Y", 0.1696, 0.9248, 0.6839], ["Y", 0.8048, 0.2565, 0.2725], ["Y", 0.6202, 0.8525, 0.1088], ["O", 0.7593, 0.1701, 0.1274], ["O", 0.6434, 0.4282, 0.6495], ["Sr", 0.0809, 0.8372, 0.9327], ["Y", 0.659, 0.0709, 0.8215], ["O", 0.6778, 0.6406, 0.4496], ["Sr", 0.6227, 0.4105, 0.8561], ["O", 0.0531, 0.9765, 0.0845], ["Sr", 0.4486, 0.4344, 0.5964], ["O", 0.5786, 0.9798, 0.5028], ["O", 0.0634, 0.3544, 0.4357], ["O", 0.3882, 0.2534, 0.6641], ["Sr", 0.6729, 0.7667, 0.8682], ["Y", 0.1406, 0.3012, 0.2722], ["O", 0.8392, 0.0724, 0.8485], ["Y", 0.7498, 0.7647, 0.3287], ["N", 0.5818, 0.2147, 0.9021], ["Y", 0.1596, 0.6139, 0.1156], ["O", 0.0116, 0.2666, 0.8993], ["O", 0.1394, 0.4974, 0.248], ["O", 0.5148, 0.6815, 0.6037], ["O", 0.2898, 0.3067, 0.8945], ["Y", 0.0297, 0.8612, 0.2122], ["O", 0.047, 0.6139, 0.4586], ["O", 0.901, 0.2996, 0.6381], ["O", 0.1617, 0.2696, 0.0973], ["Y", 0.3126, 0.3884, 0.0491], ["Y", 0.5029, 0.6894, 0.4257], ["Sr", 0.3078, 0.1075, 0.1647], ["O", 0.4869, 0.7838, 0.7987], ["O", 0.6653, 0.9497, 0.9683], ["O", 0.1641, 0.1409, 0.3413], ["Y", 0.3223, 0.4991, 0.3117], ["O", 0.3357, 0.0709, 0.968], ["O", 0.335, 0.332, 0.2234], ["Y", 0.5368, 0.8772, 0.6529]]}, "structure_after_r2scan": {"lattice_angstrom": [[12.189, -0.247, 0.109], [-0.247, 11.669, 0.41], [0.109, 0.41, 12.41]], "sites_fractional": [["O", 0.7218, 0.5954, 0.8054], ["Y", 0.1814, 0.4262, 0.8098], ["O", 0.0583, 0.0218, 0.8052], ["O", 0.0605, 0.8622, 0.3953], ["O", 0.713, 0.8909, 0.7053], ["O", 0.6766, 0.6925, 0.0653], ["Y", 0.2584, 0.9965, 0.4321], ["Y", 0.4745, 0.2843, 0.3356], ["Y", 0.373, 0.7796, 0.2096], ["Y", 0.0023, 0.4635, 0.6101], ["Y", 0.7555, 0.0086, 0.5367], ["Sr", 0.5433, 0.5505, 0.1338], ["Y", 0.7323, 0.3143, 0.5757], ["N", 0.5767, 0.8168, 0.2921], ["O", 0.3424, 0.6668, 0.3685], ["O", 0.3335, 0.3681, 0.4451], ["Y", 0.8539, 0.6638, 0.0921], ["N", 0.481, 0.0217, 0.7533], ["O", 0.508, 0.1385, 0.2136], ["Y", 0.5986, 0.2406, 0.0785], ["O", 0.8208, 0.3781, 0.4166], ["O", 0.6762, 0.1457, 0.6374], ["Y", 0.4998, 0.1403, 0.5855], ["Sr", 0.1476, 0.1335, 0.9518], ["O", 0.4072, 0.1179, 0.4308], ["O", 0.6421, 0.3493, 0.2343], ["O", 0.4979, 0.4007, 0.0298], ["Y", 0.6939, 0.6185, 0.6301], ["O", 0.8336, 0.8515, 0.178], ["Y", 0.9581, 0.7541, 0.5361], ["Y", 0.3322, 0.7046, 0.7073], ["Y", 0.9674, 0.1973, 0.7483], ["O", 0.9078, 0.0596, 0.6179], ["Y", 0.8907, 0.9319, 0.7609], ["O", 0.3582, 0.9367, 0.294], ["O", 0.026, 0.7257, 0.0955], ["N", 0.8343, 0.5943, 0.2699], ["O", 0.1164, 0.3244, 0.677], ["Y", 0.1855, 0.7287, 0.4192], ["Y", 0.9018, 0.6098, 0.8207], ["Y", 0.3947, 0.8966, 0.8969], ["N", 0.2469, 0.8224, 0.8198], ["Y", 0.6923, 0.4828, 0.35], ["Y", 0.5204, 0.996, 0.3398], ["O", 0.1639, 0.4906, 0.9913], ["Y", 0.2212, 0.2618, 0.555], ["O", 0.9057, 0.5244, 0.9896], ["Sr", 0.8568, 0.0376, 0.0317], ["O", 0.0078, 0.823, 0.6811], ["O", 0.0492, 0.5367, 0.7556], ["Sr", 0.0028, 0.098, 0.4478], ["O", 0.8157, 0.84, 0.4797], ["O", 0.3435, 0.5878, 0.1432], ["Y", 0.9711, 0.4785, 0.3391], ["O", 0.9634, 0.331, 0.2192], ["O", 0.8835, 0.7787, 0.892], ["O", 0.8726, 0.606, 0.6266], ["N", 0.2596, 0.8253, 0.5541], ["O", 0.8064, 0.1074, 0.3871], ["O", 0.4607, 0.8334, 0.0629], ["Y", 0.4084, 0.1815, 0.8393], ["O", 0.3117, 0.5215, 0.7151], ["O", 0.5753, 0.2981, 0.478], ["O", 0.5054, 0.5143, 0.3332], ["O", 0.1745, 0.0799, 0.5616], ["O", 0.1937, 0.7698, 0.2246], ["Y", 0.0102, 0.3771, 0.035], ["Y", 0.164, 0.9246, 0.6855], ["Y", 0.7998, 0.2486, 0.268], ["Y", 0.6319, 0.8575, 0.1114], ["O", 0.7644, 0.1865, 0.1134], ["O", 0.6341, 0.4438, 0.6499], ["Sr", 0.0779, 0.8442, 0.9324], ["Y", 0.6594, 0.0818, 0.8212], ["O", 0.677, 0.6291, 0.4488], ["Sr", 0.5983, 0.4287, 0.8495], ["O", 0.0552, 0.9851, 0.0765], ["Sr", 0.4448, 0.4384, 0.5906], ["O", 0.573, 0.977, 0.5085], ["O", 0.0778, 0.317, 0.4382], ["O", 0.3782, 0.2481, 0.6618], ["Sr", 0.6673, 0.765, 0.8795], ["Y", 0.1412, 0.2839, 0.2685], ["O", 0.8412, 0.0895, 0.8396], ["Y", 0.7629, 0.766, 0.3324], ["N", 0.5771, 0.2207, 0.8972], ["Y", 0.1652, 0.6181, 0.1166], ["O", 0.0241, 0.284, 0.8951], ["O", 0.1404, 0.4947, 0.2524], ["O", 0.5125, 0.6895, 0.5989], ["O", 0.2936, 0.3073, 0.8989], ["Y", 0.0334, 0.8638, 0.2087], ["O", 0.0483, 0.5991, 0.4666], ["O", 0.8798, 0.3355, 0.6662], ["O", 0.161, 0.2677, 0.0957], ["Y", 0.3108, 0.39, 0.0487], ["Y", 0.5105, 0.6858, 0.4236], ["Sr", 0.311, 0.0935, 0.1609], ["O", 0.4798, 0.7647, 0.8048], ["O", 0.6783, 0.9558, 0.966], ["O", 0.1666, 0.1047, 0.3141], ["Y", 0.3187, 0.4953, 0.3124], ["O", 0.3315, 0.0575, 0.9658], ["O", 0.3315, 0.3292, 0.2248], ["Y", 0.5399, 0.8724, 0.6632]]}, "run_times": ["r²SCAN and HSE06 on the channel's crystal in our DFT code (8 atoms): 227 s on 16 vCPUs (AMD EPYC).", "melt, quench and vibrations of the glass with PET-MAD, 6 runs (105 atoms): 1,587 to 2,153 s each on 4 vCPUs (AMD EPYC).", "r²SCAN relaxation of the glass in our DFT code, 6 runs (105 atoms): 114 to 481 s each on 16 vCPUs (AMD EPYC, Intel Xeon).", "levels of the glass in our DFT code, once with HSE06 and twice with dielectric-dependent PBE0, 6 runs (105 atoms): 226 to 676 s each on 16 vCPUs (AMD EPYC, Intel Xeon).", "melt and quench of the insulator on the channel with PET-MAD, 10 runs (220 atoms): 1,095 to 3,314 s each on 16 vCPUs (AMD EPYC).", "r²SCAN relaxation of the stack in our DFT code, 10 runs (220 atoms): 215 to 491 s each on 16 vCPUs (AMD EPYC, Intel Xeon)."]}